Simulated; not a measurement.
{"formula": "CsTlPuO4", "space_group": "Imma", "property": "magnetic ground state among collinear orders", "method": {"name": "r²SCAN+U (U = 1 eV on Pu)", "program": "dft", "known_error": "Our tests don't give its error for the magnetic order of a compound of Np or Pu, and it can choose the wrong order, or give one to a crystal that really has none."}, "notes": ["The moments are spins alone, and a site's is that within a sphere whose radius is about 0.4 of its atom's shortest bond.", "A label such as O1 counts that element's sites, in the structure's order.", "The values with spin–orbit coupling rest on a further run, with no atom moved and the spins started along c. All the others leave it out. A small change in an actinide's spin doesn't show that the coupling matters little.", "The moments on plutonium are the spins alone, without the orbital moment, which opposes the spin and is usually as large or larger. The real moments on plutonium, and their order, may be quite different, or they may vanish.", "With spin–orbit coupling a gap in r²SCAN+U is usually too narrow, so it needn't be nearer the real one than the gap without."], "caution": "Some of these results are doubtful; see the notes after them.", "values": {"magnetic_order": "antiferromagnetic", "kind_of_order_is_decided_in_this_method": false, "net_moment_μB_per_formula_unit": 0.0, "site_moments_μB": {"Pu": [1.9, -1.9], "O1": [0.08, -0.08], "O2": [0.12, -0.12]}, "with_spin_orbit": {"sizes_of_spin_moments_μB": {"Pu": 1.78}}, "without_it_on_the_same_k_points": {"sizes_of_spin_moments_μB": {"Pu": 1.9}}, "list_of_orders": [{"order": "the ground state's order (spins opposed in none of the Pu–Pu pairs at 3.47 Å, all at 6.88 Å and half at 6.93 Å)", "energy_meV_per_magnetic_atom": -0.5}, {"order": "spins opposed in none of the Pu–Pu pairs at 3.47 Å, all at 6.88 Å and none at 6.93 Å", "energy_meV_per_magnetic_atom": -0.4}, {"order": "spins opposed in none of the Pu–Pu pairs at 3.47 Å, none at 6.88 Å and half at 6.93 Å", "energy_meV_per_magnetic_atom": -0.2}, {"order": "parallel spins", "energy_meV_per_magnetic_atom": 0}, {"order": "spins opposed in all of the Pu–Pu pairs at 3.47 Å, none at 6.88 Å and none at 6.93 Å", "energy_meV_per_magnetic_atom": 34}]}, "structure": {"cell": {"a": 6.932, "b": 7.499, "c": 11.585}, "sites": [["Cs", "4e", 0, 0.25, 0.6218], ["Tl", "4a", 0, 0, 0], ["Pu", "4c", 0.25, 0.25, 0.25], ["O", "8h", 0, 0.069, 0.2355], ["O", "8i", 0.2333, 0.25, 0.4109]], "relaxed_in": "r²SCAN+U (U = 1 eV on Pu)", "starting_structure": "a calculated one from the Alexandria database"}, "ground_state": {"method": "r²SCAN+U", "program": "dft", "energy_above_hull_meV_per_atom": 116}, "notes_on_the_results": {"notes": ["By their coarse meshes of k-points, the list's energies can be several meV off.", "The magnetic order is undecided, since the lowest states are too close to rank with confidence. One of them has a net moment of 2.0 μB per formula unit, and the values are for another. Spins are parallel out to 3.47 Å, and opposed in all of the Pu–Pu pairs at 6.90 Å and in none at 6.93 Å. The spins form alternating (001) layers, 5.8 Å apart.", "This is the lowest state found from 12 collinear starts. The list's distances and energies, per Pu, are from rougher runs with fewer k-points, on the structure relaxed from parallel spins. With the full k-points, and relaxed only where that promised a gain, this state lies 0.5 meV per Pu below parallel spins. Relaxing this order promised next to no gain, so its structure is the one to which the parallel start relaxed. In the rougher runs, an opposed order at −0.5 meV per Pu has a gap in r²SCAN+U that is 0.05 eV wider than parallel spins'. The list leaves out further states, from +19.7 up.", "An order of the f orbitals strains the crystal by up to 0.3% and shifts atoms by up to 0.01 Å, which is averaged out in the structure that is given.", "The electrons with a U may settle in several states, and this is the lowest that a search found in this cell. The orbitals with a U have less symmetry than the starting structure, and the atoms were free to follow. A run that starts from free atoms' orbitals, with high parallel spins, ends instead in another insulating state. That lies 13 meV per atom above the lowest state that a search of the orbitals finds, with both on a starting guess that a learned potential had relaxed and DFT hadn't."]}}